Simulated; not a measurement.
{"formula": "Gd2SiO4Te", "space_group": "Pbcm", "property": "magnetic ordering temperature, exchange couplings and magnons", "method": {"name": "r²SCAN fit to collinear orders' energies, with a classical Monte Carlo", "program": "The DFT code and UppASD 6.0.2", "known_error": "Our tests had too few crystals with such spins to give its error."}, "notes": ["The couplings are from the energies of collinear orders, with the relaxed crystal held. 22 runs were made, in cells of up to 64 atoms. The k-meshes have 12 to 24 points.", "The Curie–Weiss temperature is much rougher than an ordering temperature, and can have the wrong sign where couplings compete.", "A coupling's neighbours are the number of such pairs that an atom of its first site has, on average.", "With the same couplings, quantum spins S would have mean-field and Curie–Weiss temperatures (S + 1)/S times as large as these classical ones.", "The model leaves out the spins' dipolar energy, which matters where they order at a few kelvin.", "An element's sites are numbered as they come in the structure.", "The values leave out spin–orbit coupling.", "The remaining notes are on the crystal's structure and ground state.", "The gap in r²SCAN is typically 20 to 30% too narrow, by our tests.", "With spin–orbit coupling a gap in r²SCAN is usually too narrow, so it needn't be nearer the real one than the gap without.", "r²SCAN can choose the wrong magnetic order, or give one to a crystal that really has none."], "caution": "The crystal's structure or ground state is in some doubt; see the notes after the results.", "structure": {"cell": {"a": 6.189, "b": 7.077, "c": 11.11}, "sites": [["Gd", "4c", 0.1109, 0.25, 0], ["Gd", "4d", 0.3889, 0.5345, 0.25], ["Si", "4c", 0.6127, 0.25, 0], ["O", "8e", 0.2296, 0.5736, 0.034], ["O", "8e", 0.4483, 0.2342, 0.6164], ["Te", "4d", 0.0943, 0.911, 0.25]], "relaxed_in": "r²SCAN", "starting_structure": "a measured one from the Crystallography Open Database"}, "values": {"neel_temperature_K": 5.3, "mean_field_temperature_K": 8.7, "curie_weiss_temperature_K": -9.5, "model_keeps_the_order": true, "magnon_bandwidth_meV": null, "mean_spins_with_what_they_induce_μB": {"Gd1": 7.0, "Gd2": 7.0}, "chief_couplings": [{"pair": "Gd1–Gd1", "distance_Å": 3.8, "neighbours": 2, "spins": "opposed", "J_meV": -0.55}, {"pair": "Gd1–Gd1", "distance_Å": 5.56, "neighbours": 2, "spins": "parallel", "J_meV": 0.09}, {"pair": "Gd1–Gd1", "distance_Å": 5.98, "neighbours": 2, "spins": "opposed", "J_meV": -0.01}, {"pair": "Gd1–Gd1", "distance_Å": 6.73, "neighbours": 4, "spins": "opposed", "J_meV": -0.06}, {"pair": "Gd2–Gd2", "distance_Å": 3.8, "neighbours": 2, "spins": "opposed", "J_meV": -0.44}, {"pair": "Gd2–Gd2", "distance_Å": 5.97, "neighbours": 2, "spins": "opposed", "J_meV": -0.16}, {"pair": "Gd2–Gd2", "distance_Å": 6.19, "neighbours": 2, "spins": "parallel", "J_meV": -0.34}, {"pair": "Gd2–Gd2", "distance_Å": 6.34, "neighbours": 2, "spins": "parallel", "J_meV": 0.02}, {"pair": "Gd1–Gd2", "distance_Å": 3.84, "neighbours": 2, "spins": "opposed", "J_meV": -0.46}, {"pair": "Gd1–Gd2", "distance_Å": 4.43, "neighbours": 2, "spins": "parallel", "J_meV": 0.02}, {"pair": "Gd1–Gd2", "distance_Å": 4.43, "neighbours": 2, "spins": "parallel", "J_meV": 0.01}, {"pair": "Gd1–Gd2", "distance_Å": 5.63, "neighbours": 2, "spins": "opposed", "J_meV": -0.06}, {"pair": "Gd1–Gd2", "distance_Å": 6.03, "neighbours": 2, "spins": "opposed", "J_meV": 0.01}]}, "ground_state": {"method": "r²SCAN", "program": "dft", "energy_above_hull_meV_per_atom": 0, "magnetic_order": "antiferromagnetic"}, "notes_on_the_results": {"notes": ["They are fitted to E = −Σ J e·e over pairs of unit vectors, so a positive J favours parallel spins. There are 16 couplings, out to 6.9 Å, which take in those of longer bonds. Of the couplings, 3 are too small to tell from none, and taken as none. The fit misses the energies by 0.01 meV per spin, where those energies span 2.3 meV per spin.", "All of one atom's couplings add up to: Gd1 +2.65, Gd2 +1.63 meV. In such a sum each counts as positive where it favours this order. In the model, parallel spins lie 2.3 meV per spin above this order, with the structure held.", "Cooled in UppASD, the model ends in a spiral or canted state, 0.01 meV per spin below this order. That gain is only 0.8% of the cooled state's energy. In that state the Gd2–Gd2 pairs at 3.80 Å that are opposed in this order have a mean cosine of −0.94, and the Gd2–Gd2 pairs at 6.19 Å that are parallel in this order have a mean cosine of +0.62. That is so near to this order that it counts as the same.", "Since this order isn't stable in the model, it has no magnons.", "The remaining notes are on the crystal's structure and ground state.", "The ground state's band edges weren't searched for again with spin–orbit coupling, so its gap with that may be too wide."]}, "run_times": {"this_property": ["r²SCAN single point, 4 runs (32 atoms, 24 k-points, spin-polarised): 51 to 68 s each on 4 vCPUs (AMD EPYC), summing to 4.0 min.", "r²SCAN single point, 18 runs (spin-polarised): from 20 s (64 atoms, 12 k-points) to 50 s (64 atoms, 16 k-points) on 16 vCPUs (AMD EPYC), summing to 9.6 min.", "UppASD, classical Heisenberg Monte Carlo temperature scan with the model's ground state (8 spins and 76 couplings per cell, supercells of some thousands of spins): 33 s on 16 vCPUs (Intel Xeon).", "Together these used 3.0 vCPU-hours."]}}